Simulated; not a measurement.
{"reaction": "Hf(MeCp)2Me(OMe) + NH3 → Hf(MeCp)2(NH2)(OMe) + CH4", "what": "Exchange of Me in methoxo(methyl)bis(methylcyclopentadienyl)hafnium with NH3, in the gas", "ligands": {"MeCp": "methylcyclopentadienyl", "Me": "methyl", "OMe": "methoxo", "NH2": "amido"}, "about": "Each species is calculated as one uncharged molecule in vacuum, in its lowest form found, whatever its form in a real solid, liquid or vapour. Molecules are chosen to fill series, and some have never been made.", "series": ["Exchange of Me in Hf(MeCp)2Me(OMe) with a co-reactant, in the gas"], "method": {"program": "The DFT code, in Gaussian basis sets, with all electrons and scalar relativity (X2C).", "structures": "Shapes, conformers and spins were searched with the learned potential OrbMol-v2. The lowest few of each spin were then relaxed in PBE0-D3(BJ), which also gave the harmonic vibrations. That used x2c-TZVPPall on C and H, and the energies' basis on other atoms.", "energies": "Single points on those structures, each with a search for lower electronic states, in x2c-TZVPPall (quadruple zeta from K on) with added diffuse functions, and with no counterpoise correction. Open shells are unrestricted, and so is a singlet where that lowers it. Each species has the spin that is lowest in ωB97M-V, which is the main method. ωB97M(2) is a double hybrid.", "CCSD(T)": "On restricted Hartree–Fock orbitals, in x2c-TZVPPall, plus MP2's change on going to x2c-QZVPPall with added diffuse functions. Hf to Hg instead have cc-pwCVTZ-PP and cc-pwCVQZ-PP, with core potentials. The valence is correlated, with any shells just under it, and the rest is frozen. It isn't extrapolated to a complete basis.", "thermal_terms": "An ideal gas at 1 bar, of rigid rotors with PBE0-D3(BJ)'s unscaled harmonic vibrations. The entropy of modes under about 100 cm⁻¹ is damped by Grimme's formula. Only one conformer counts, so entropies and free energies of floppy molecules are rough. All the methods share these terms, and the spin–orbit shift.", "charges_and_bond_orders": "Intrinsic charges and spin populations come from the DFT code's own form of intrinsic atomic orbitals, and bond orders are Wiberg–Mayer indices in similar orbitals.", "spin_orbit_coupling": "Its shift is that of self-consistent two-component PBE0, in a triple-zeta basis with spin–orbit core potentials on heavy atoms. A light degenerate radical has its first-order lowering instead, and a free F, Cl or Br atom has its hydride's shift plus that lowering (an atom's from the DFT code's built-in PBE atom)."}, "check_against_measurements": "This reaction counts as unchecked, as the check had too few cases like it. On 30 measured exchange enthalpies (nearly all the mean, per ligand, of replacing all of a centre's halides, methyls or hydrides with HF or water), ωB97M-V is off by a mean of 5 kJ/mol (11%), and passes the marks that were set beforehand.", "check_of_the_search": "Of 139 random reactions that were searched again, with 2.5 times the effort and other random starts, 0 of 263 species and 2 of 32 saddles came out over 4 kJ/mol lower. The largest fall in a barrier was 41 kJ/mol (13%). The reaction enthalpies moved by a mean of 0.1 kJ/mol (0.04%). That leaves out 1 whose repeat hadn't ended.", "products_less_reactants": {"enthalpy_at_298_K_kJ_per_mol": {"ωB97M-V": -89.4, "PBE0-D3(BJ)": -86.5, "r²SCAN-D4": -95.2, "ωB97M(2)": -90.7, "CCSD(T)": -92.0}, "agreement": "The 5 values agree on its sign. They span 9 kJ/mol, or 10% of ωB97M-V's.", "its_parts_kJ_per_mol": {"ωB97M-V electronic energy": -88.9, "spin–orbit shift": 0.0, "PBE0-D3(BJ) zero-point energy": 0.1, "heating to 298 K": -0.7}, "PBE0-D3(BJ)_entropy_at_298_K_J_per_mol_K": -12, "ωB97M-V_Gibbs_energy_at_1_bar_kJ_per_mol": {"298 K": -86, "500 K": -84, "700 K": -82}, "D3(BJ)_dispersion's_part_of_PBE0's_value_kJ_per_mol": 3.0}, "barrier": {"path": "One step, in the reactant's spin, in which one molecule of the co-reactant binds to the centre, and passes a hydrogen to the leaving ligand's donor atom. No other mechanism was searched, and one may be faster. Any complex of the two reactants isn't calculated here. Where a Lewis acid meets a base such as NH3 or H2O, the barrier from their complex can be higher by 100 kJ/mol or more.", "search": "It's the lowest found in 40 tries with the learned potential OrbMol-v2, refined in PBE0-D3(BJ). Only the potential's own saddle, which lies close by, was followed downhill to both sides.", "check_against_measurements": "This kind of step is unchecked, as the check had no such case. A check on 9 measured activation energies (of β-hydride elimination from alkyls of B, Al and Ga, and of the decay of SiH4, Si2H6 and GeH4) missed its marks, as only 5 gave a saddle in PBE0. With ωB97M-V added for such saddles, 9 of the same cases give one, and ωB97M-V is off by a mean of 10 kJ/mol (6.3%), and most on Si2H6, whose saddle lies under its products. Its changes between like molecules are 83% off, and too few are clear for a verdict.", "from_the_separate_reactants_to_the_saddle_without_tunnelling": {"enthalpy_at_298_K_kJ_per_mol": {"ωB97M-V": 99.9, "PBE0-D3(BJ)": 92.4, "r²SCAN-D4": 88.0, "ωB97M(2)": 100.9, "CCSD(T)": 99.3}, "agreement": "The 5 values agree on its sign. They span 13 kJ/mol, or 13% of ωB97M-V's.", "its_parts_kJ_per_mol": {"ωB97M-V electronic energy": 107.7, "spin–orbit shift": 0.3, "PBE0-D3(BJ) zero-point energy": -3.0, "heating to 298 K": -5.1}, "PBE0-D3(BJ)_entropy_at_298_K_J_per_mol_K": -167, "ωB97M-V_Gibbs_energy_at_1_bar_kJ_per_mol": {"298 K": 150, "500 K": 183, "700 K": 214}, "D3(BJ)_dispersion's_part_of_PBE0's_value_kJ_per_mol": -18.0}, "saddle_in_PBE0-D3(BJ)": {"imaginary_wavenumber_cm⁻¹": 1308, "breaking": [{"bond": "N–H", "length_Å": 1.318, "order": 0.4}, {"bond": "Hf–C", "length_Å": 2.568, "order": 0.34}], "forming": [{"bond": "C–H", "length_Å": 1.381, "order": 0.42}, {"bond": "Hf–N", "length_Å": 2.303, "order": 0.48}], "moving_hydrogen's_intrinsic_charge_e": 0.25, "centre's_intrinsic_charge_e": 1.39, "atoms_Å": "Hf 0.000 0.000 0.000; C 1.442 -1.913 -0.892; C 2.342 -0.961 -0.371; C 3.377 -0.200 -1.126; C 2.116 -0.914 1.026; C 1.103 -1.833 1.354; C 0.675 -2.446 0.163; H 1.354 -2.195 -1.930; H 3.732 0.658 -0.553; H 2.982 0.169 -2.074; H 4.244 -0.829 -1.344; H 2.659 -0.302 1.728; H 0.690 -1.994 2.336; H -0.109 -3.182 0.069; C 0.071 1.882 1.673; C -1.063 2.177 0.888; C -2.474 2.211 1.356; C -0.604 2.442 -0.417; C 0.809 2.378 -0.424; C 1.226 2.031 0.867; H 0.053 1.593 2.712; H -2.666 1.390 2.045; H -3.170 2.126 0.520; H -2.683 3.154 1.868; H -1.237 2.679 -1.261; H 1.454 2.526 -1.275; H 2.247 1.913 1.190; C -2.091 -0.682 -1.327; H -2.123 -1.715 -0.976; H -2.495 -0.690 -2.346; H -2.768 -0.084 -0.716; C -2.111 -1.625 1.786; O -1.362 -0.553 1.356; H -2.580 -1.402 2.753; H -1.508 -2.537 1.922; H -2.918 -1.875 1.084; N 0.239 0.278 -2.274; H -0.941 -0.178 -1.903; H 0.160 1.172 -2.733; H 0.682 -0.371 -2.904"}}, "rates": {"method": "Transition-state theory for this one path, with no tunnelling or recrossing, for a free precursor molecule in 100 Pa of the co-reactant. It's capped where the step or its reverse would outrun the collisions of hard spheres 5 Å across. Where the two bind by over about 90 kJ/mol, most of the precursor can be held as their complex, and reacts more slowly than this. It's the forward rate alone, in the high-pressure limit, so a small molecule at a reactor's pressure can be far slower, and a surface far faster. The rates aren't checked against measurements, and an error of 10 kJ/mol changes one 8-fold at 300 °C. The methods share their entropies, whose error can be tenfold too, and isn't in the spread.", "200 °C": {"log10_of_the_rate_per_s": {"ωB97M-V": -9.7, "PBE0-D3(BJ)": -8.9, "r²SCAN-D4": -8.4, "ωB97M(2)": -9.8, "CCSD(T)": -9.6}, "spread_across_methods_in_powers_of_ten": 1.4, "in_ωB97M-V": {"set_by": "the saddle", "ΔH_kJ_per_mol": 101, "log10_of_the_prefactor_of_exp(−ΔH/RT)_per_s": 1.4}}, "300 °C": {"log10_of_the_rate_per_s": {"ωB97M-V": -7.6, "PBE0-D3(BJ)": -6.9, "r²SCAN-D4": -6.5, "ωB97M(2)": -7.7, "CCSD(T)": -7.6}, "spread_across_methods_in_powers_of_ten": 1.2, "in_ωB97M-V": {"set_by": "the saddle", "ΔH_kJ_per_mol": 102, "log10_of_the_prefactor_of_exp(−ΔH/RT)_per_s": 1.6}}, "400 °C": {"log10_of_the_rate_per_s": {"ωB97M-V": -6.2, "PBE0-D3(BJ)": -5.6, "r²SCAN-D4": -5.2, "ωB97M(2)": -6.2, "CCSD(T)": -6.1}, "spread_across_methods_in_powers_of_ten": 1.0, "in_ωB97M-V": {"set_by": "the saddle", "ΔH_kJ_per_mol": 103, "log10_of_the_prefactor_of_exp(−ΔH/RT)_per_s": 1.8}}}, "species": [{"species": "Hf(MeCp)2Me(OMe)", "name": "methoxo(methyl)bis(methylcyclopentadienyl)hafnium", "formula": "C14H20HfO", "spin": "singlet", "starts_relaxed": {"by the learned potential": 32, "by DFT, until clearly higher": 2}, "in_PBE0-D3(BJ)": {"bonds_to_the_centre": [{"ligand": "MeCp", "count": 1, "binds": "by 5 of its 5 possible donor atoms", "distances_Å": {"Hf–C": [2.508, 2.51, 2.52, 2.522, 2.525]}, "sum_of_those_bonds'_orders": 1.16, "ligand's_intrinsic_charge_e": -0.29}, {"ligand": "MeCp", "count": 1, "binds": "by 5 of its 5 possible donor atoms", "distances_Å": {"Hf–C": [2.5, 2.523, 2.529, 2.535, 2.554]}, "sum_of_those_bonds'_orders": 1.14, "ligand's_intrinsic_charge_e": -0.3}, {"ligand": "Me", "count": 1, "distances_Å": {"Hf–C": 2.26}, "bond_order": 0.82, "relaxed_force_constant_N_per_m": 170, "ligand's_intrinsic_charge_e": -0.39}, {"ligand": "OMe", "count": 1, "distances_Å": {"Hf–O": 1.934}, "bond_order": 0.99, "relaxed_force_constant_N_per_m": 313, "ligand's_intrinsic_charge_e": -0.36}], "angles_degrees": {"C–Hf–MeCp": [104, 105], "C–Hf–O": [97], "MeCp–Hf–MeCp": [130], "MeCp–Hf–O": [107, 109]}, "centre's_charge_e": {"intrinsic": 1.33, "Bader": 2.29}, "dipole_moment_D": 2.04, "highest_filled_level_eV": -6.29, "orbital_gap_eV": 6.01, "zero_point_energy_kJ_per_mol": 790.4, "entropy_at_298_K_J_per_mol_K": 582, "strongest_harmonic_infrared_bands_[cm⁻¹,km/mol]": [[811, 141], [822, 84], [1224, 367], [2979, 123], [3051, 102]], "atoms_Å": "Hf 0.000 0.000 0.000; C 2.431 -0.615 0.109; C 1.762 -1.563 0.911; C 1.928 -1.745 2.382; C 0.950 -2.336 0.046; C 1.121 -1.867 -1.270; C 2.034 -0.794 -1.234; H 3.131 0.123 0.471; H 0.998 -2.056 2.857; H 2.259 -0.822 2.861; H 2.678 -2.512 2.593; H 0.292 -3.135 0.352; H 0.623 -2.244 -2.148; H 2.366 -0.215 -2.081; C 0.967 2.083 0.989; C -0.403 2.140 1.335; C -0.972 2.070 2.710; C -1.127 2.266 0.137; C -0.213 2.337 -0.942; C 1.083 2.240 -0.415; H 1.783 1.994 1.690; H -0.298 1.550 3.392; H -1.924 1.540 2.711; H -1.139 3.074 3.108; H -2.204 2.282 0.055; H -0.473 2.430 -1.985; H 2.003 2.256 -0.978; C -1.355 -0.337 -1.777; H -1.679 -1.383 -1.809; H -0.898 -0.114 -2.747; H -2.256 0.278 -1.695; C -1.746 -1.641 2.180; O -1.209 -0.683 1.346; H -1.254 -2.616 2.062; H -2.812 -1.782 1.966; H -1.654 -1.343 3.232"}}, {"species": "NH3", "name": "ammonia", "formula": "H3N", "smiles": "N", "spin": "singlet"}, {"species": "Hf(MeCp)2(NH2)(OMe)", "name": "amido(methoxo)bis(methylcyclopentadienyl)hafnium", "formula": "C13H19HfNO", "spin": "singlet", "starts_relaxed": {"by the learned potential": 32, "by DFT, until clearly higher": 2}, "in_PBE0-D3(BJ)": {"bonds_to_the_centre": [{"ligand": "MeCp", "count": 1, "binds": "by 5 of its 5 possible donor atoms", "distances_Å": {"Hf–C": [2.495, 2.509, 2.524, 2.543, 2.586]}, "sum_of_those_bonds'_orders": 1.14, "ligand's_intrinsic_charge_e": -0.3}, {"ligand": "MeCp", "count": 1, "binds": "by 5 of its 5 possible donor atoms", "distances_Å": {"Hf–C": [2.511, 2.515, 2.522, 2.535, 2.574]}, "sum_of_those_bonds'_orders": 1.14, "ligand's_intrinsic_charge_e": -0.3}, {"ligand": "NH2", "count": 1, "distances_Å": {"Hf–N": 2.053}, "bond_order": 1.01, "relaxed_force_constant_N_per_m": 283, "ligand's_intrinsic_charge_e": -0.34}, {"ligand": "OMe", "count": 1, "distances_Å": {"Hf–O": 1.967}, "bond_order": 0.88, "relaxed_force_constant_N_per_m": 253, "ligand's_intrinsic_charge_e": -0.41}], "angles_degrees": {"MeCp–Hf–MeCp": [131], "MeCp–Hf–N": [105], "MeCp–Hf–O": [104, 107], "N–Hf–O": [102]}, "centre's_charge_e": {"intrinsic": 1.36, "Bader": 2.37}, "dipole_moment_D": 1.05, "highest_filled_level_eV": -6.13, "orbital_gap_eV": 5.9, "zero_point_energy_kJ_per_mol": 763.7, "entropy_at_298_K_J_per_mol_K": 576, "strongest_harmonic_infrared_bands_[cm⁻¹,km/mol]": [[412, 112], [815, 154], [1174, 99], [1205, 253], [2965, 136]], "atoms_Å": "Hf 0.000 0.000 0.000; C 0.525 -1.684 1.832; C -0.795 -1.994 1.442; C -1.999 -1.980 2.316; C -0.747 -2.409 0.095; C 0.605 -2.398 -0.328; C 1.390 -1.951 0.748; H 0.819 -1.310 2.802; H -2.882 -1.634 1.778; H -1.853 -1.336 3.185; H -2.203 -2.985 2.693; H -1.597 -2.714 -0.497; H 0.967 -2.679 -1.305; H 2.457 -1.791 0.733; C -0.670 1.822 -1.630; C 0.650 1.492 -1.994; C 1.835 2.389 -1.930; C 0.636 0.150 -2.428; C -0.701 -0.324 -2.390; C -1.507 0.710 -1.893; H -0.984 2.774 -1.228; H 1.747 3.091 -1.101; H 2.751 1.818 -1.782; H 1.931 2.960 -2.857; H 1.499 -0.406 -2.766; H -1.035 -1.307 -2.683; H -2.569 0.657 -1.710; N -1.514 0.828 1.113; H -2.006 1.672 0.867; H -1.813 0.543 2.032; C 2.318 1.170 1.791; O 1.575 0.988 0.641; H 1.708 1.584 2.606; H 3.145 1.867 1.608; H 2.757 0.229 2.155"}}, {"species": "CH4", "name": "methane", "formula": "CH4", "smiles": "C", "spin": "singlet"}], "run_times": ["search over shapes, conformers and spins, with the learned potential OrbMol-v2, 4 runs (4 to 36 atoms): 11 to 376 s each on 4 vCPUs (AMD EPYC).", "PBE0-D3(BJ) relaxations and vibrations, in the DFT code, 2 runs (35 to 36 atoms): 665 to 785 s each on 16 vCPUs (AMD EPYC).", "single points in four functionals, with PBE0's charges and bond orders, in the DFT code, 3 runs (35 to 40 atoms): 213 to 257 s each on 16 vCPUs (AMD EPYC).", "PBE0-D3(BJ) relaxations and vibrations, in the DFT code, 2 runs (4 to 5 atoms): 7 s each on 4 vCPUs (AMD EPYC).", "single points in four functionals, with PBE0's charges and bond orders, in the DFT code, 2 runs (4 to 5 atoms): 14 to 15 s each on 4 vCPUs (AMD EPYC).", "PBE0 single points without and with spin–orbit coupling, in the DFT code, 3 runs (35 to 40 atoms): 19 to 33 s each on 16 vCPUs (AMD EPYC).", "CCSD(T) in a triple-zeta basis, and MP2 in a quadruple-zeta one, in the DFT code, 3 runs (35 to 40 atoms): 109 to 222 s each on one H200.", "PBE0 single points without and with spin–orbit coupling, in the DFT code, 2 runs (4 to 5 atoms): 3 s each on 4 vCPUs (AMD EPYC).", "CCSD(T) in a triple-zeta basis, and MP2 in a quadruple-zeta one, in the DFT code, 2 runs (4 to 5 atoms): 3 to 5 s each on 4 vCPUs (AMD EPYC).", "search for the saddle point, with the learned potential OrbMol-v2 (40 atoms): 2,162 s on 4 vCPUs (AMD EPYC).", "PBE0-D3(BJ) saddle search and vibrations, in the DFT code (40 atoms): 461 s on 16 vCPUs (AMD EPYC)."]}